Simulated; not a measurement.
{"formula": "Ag2MnSiSe4", "space_group": "I-42m", "property": "orbital make-up of the electronic states", "method": {"name": "r²SCAN+rVV10, with Löwdin's projections of the states", "program": "our DFT code", "known_error": "In our tests on 61 crystals, our DFT code and VASP agreed within 0.05 eV on a centre and 1 point on a share nine times in ten, but another choice of orbitals often changes a share by 10 to 60% of itself, and typically moves a centre by 0.1 eV, or by 0.3 for an early metal's d and 0.7 for a metal's p."}, "notes": ["Our DFT code projects the states on free atoms' orbitals, made orthogonal by Löwdin's method, and our own script averages over energy, so counts and shares are approximate.", "A shell's centre is the mean energy of the middle 80% of its filled states, over all its element's atoms, and its marks are the means around their 10% and 90% points. Its count includes its share of the bonds, so a formally empty shell has one too.", "Energies are from the valence-band top, and states are counted down to −12 eV, or −17 for Si 3p and Se 4p. A shell may have gaps between its marks, so its centre is a mean and needn't be a level. Weight in a distant band can pull a mark far out, and the centre too.", "The shares of the highest filled and the lowest empty state are means over any states that are degenerate with them. Those within 0.3 eV can differ, since a flatter band nearby can outweigh that state.", "These states are calculated without spin–orbit coupling, which would split Se 4p.", "The remaining notes are on the crystal's structure and ground state.", "Without a U, the gap in r²SCAN+rVV10 of a compound with moments on an open d shell can be several times too narrow.", "r²SCAN+rVV10 can choose the wrong magnetic order, or give one to a crystal that really has none."], "caution": "Some of these results are doubtful; see the notes after them.", "values": {"filled_shells": {"Ag 4d": {"electrons_per_atom": 9.8, "centre_eV": -3.36, "lower_mark_eV": -4.5, "upper_mark_eV": -1.6}, "Mn 3d": {"electrons_per_atom": 5.3, "centre_eV": -3.07, "lower_mark_eV": -4.3, "upper_mark_eV": -1.3}, "Si 3p": {"electrons_per_atom": 2.2, "centre_eV": null, "lower_mark_eV": null, "upper_mark_eV": -2.3}, "Se 4p": {"electrons_per_atom": 4.8, "centre_eV": -3.07, "lower_mark_eV": -5.6, "upper_mark_eV": -0.6}}, "shares_within_0.3_eV_of_the_valence_band_top_percent": {"Se 4p": 69, "Ag 4d": 20, "Mn 3d": 7, "Si 3p": 1, "the rest": 3}, "shares_within_0.3_eV_of_the_conduction_band_bottom_percent": {"Mn 3d": 20, "Se 4p": 15, "Ag 4d": 1, "Si 3p": 1, "the rest": 64}, "shares_of_the_highest_filled_state_percent": {"Se 4p": 71, "Ag 4d": 19, "Mn 3d": 8, "the rest": 2}, "shares_of_the_lowest_empty_state_percent": {"Mn 3d": 10, "Se 4p": 9, "Ag 4d": 1, "the rest": 79}}, "structure": {"cell": {"a": 5.687, "c": 12.095}, "sites": [["Ag", "4d", 0, 0.5, 0.25], ["Mn", "2a", 0, 0, 0], ["Si", "2b", 0, 0, 0.5], ["Se", "8i", 0.2301, 0.2301, 0.3887]], "relaxed_in": "r²SCAN+rVV10", "starting_structure": "a calculated one from the Alexandria database"}, "ground_state": {"method": "r²SCAN+rVV10", "program": "our DFT code", "energy_above_hull_meV_per_atom": 43, "magnetic_order": "antiferromagnetic"}, "notes_on_the_results": {"notes": ["Part of Si 3p lies far down, among the s bands, which pull its lower mark down to −13.3 eV, and can pull its centre too, which comes out at −6.48 eV, so neither is given as a value.", "The rest of the states lies in shells that aren't named, such as most elements' outer s, or in no orbital, as between the atoms. At the conduction-band bottom it is so large that the named shells are a poor description. Most metals' empty p shells aren't projected on, so their neighbours' counts and shares take in part of that weight.", "The remaining notes are on the crystal's structure and ground state.", "Another structure of this formula, one from the Materials Project in space group Pmn2_1, lies 17 meV per atom below the crystal."]}, "run_times": {"this_property": ["Our DFT code, r²SCAN+rVV10 single point with density of states (16 atoms, 5×5×5 k-mesh, 11×11×11 k-mesh for the density of states, spin-polarised): 4.2 min on 16 vCPUs (AMD EPYC)."]}}